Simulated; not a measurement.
{"formula": "La6Sn2BiTe3", "space_group": "C2/m", "property": "Bader charges", "method": {"name": "r²SCAN+rVV10, with Bader's analysis of the density", "program": "our DFT code", "known_error": "In our tests on over 100 crystals, our DFT code's and VASP's mean charges of an element differed by 0.01 e in the median, and by about 0.3 e at most, in perchlorates, where our DFT code's match a calculation with all the electrons."}, "notes": ["A Bader charge is not an oxidation state: in a salt it's usually smaller, and in an alloy it also counts how the atoms share the space.", "Our own script averages the atoms' charges, and gives any maximum of the density on a bond between two like atoms of a non-metal or metalloid to those atoms.", "Electrons between the atoms, as in an electride, count as an atom's unless the density has a maximum there.", "The values leave out spin–orbit coupling."], "values": {"mean_charges_e": {"La": 1.54, "Sn": -1.79, "Bi": -1.58, "Te": -1.36}, "mean_basin_volumes_Å3": {"La": 25.1, "Sn": 45.1, "Bi": 45.8, "Te": 44.7}}, "structure": {"cell": {"a": 20.15, "b": 4.635, "c": 9.244, "beta": 102.98}, "sites": [["La", "4i", 0.1668, 0, 0.0923], ["La", "4i", 0.1694, 0, 0.5772], ["La", "4i", 0.4962, 0, 0.7501], ["Sn", "4i", 0.3337, 0, 0.6675], ["Bi", "2a", 0, 0, 0], ["Te", "2c", 0, 0, 0.5], ["Te", "4i", 0.3349, 0, 0.1664]], "relaxed_in": "r²SCAN+rVV10", "starting_structure": "a calculated one from the Alexandria database"}, "ground_state": {"method": "r²SCAN+rVV10", "program": "our DFT code", "energy_above_hull_meV_per_atom": 7, "magnetic_order": "none"}, "run_times": {"this_property": ["Our DFT code, r²SCAN+rVV10 single point with Bader charges (12 atoms, 240 k-points): 31 s on 16 vCPUs (AMD EPYC)."]}}